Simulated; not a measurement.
{"formula": "LiSiB", "space_group": "F-43m", "property": "relaxed structure and formation energy", "method": {"name": "r²SCAN", "program": "dft", "known_error": "On alloys and other crystals with few anions or none in our tests, it missed measured formation enthalpies by 0.05 eV per atom and volumes by 1.5% on average. Its competing phases and elements may have used any of our builds. Put on one zero, their energies agreed within 0.13 meV per atom in nine of ten, but about one magnetic run in fifty ended in another state."}, "notes": ["A learned potential took the relaxation's first steps, and DFT finished it. No distortion of lower symmetry was looked for, except any that an order of spins or orbitals brings, so the crystal may be unstable against one.", "The hull is built from a list of measured and predicted phases of these elements, in the same method. Most of those were relaxed by a learned potential and then loosely by DFT, which in a few left the potential's cell as it was.", "The formation energy is relative to bcc Li, diamond Si and α-rhombohedral B.", "Our list of phases has no other structure of this formula, so none was compared.", "The relaxed crystal is itself among the listed phases, one from the Materials Project."], "caution": "Some of these results are doubtful; see the notes after them.", "structure": {"cell": {"a": 4.993}, "sites": [["Li", "4a", 0, 0, 0], ["Si", "4b", 0.5, 0.5, 0.5], ["B", "4c", 0.25, 0.25, 0.25]], "relaxed_in": "r²SCAN", "before_relaxation": {"source": "a calculated one from the Materials Project", "space_group": "F-43m", "cell": {"a": 5.009}, "sites": [["Li", "4a", 0, 0, 0], ["Si", "4b", 0.5, 0.5, 0.5], ["B", "4c", 0.25, 0.25, 0.25]]}}, "values": {"formation_energy_eV_per_atom": -0.177, "energy_above_hull_meV_per_atom": 38, "cohesive_energy_eV_per_atom": 4.32, "band_gap_eV": 0.34, "gap_is_direct": false, "least_direct_gap_eV": 2.65, "density_g_per_cm3": 2.45, "volume_Å3_per_atom": 10.37, "magnetic_order": "none", "dimensions_of_bonding": 3, "is_polar": false, "nearest_neighbours_Å": {"Li–B": 2.16, "Si–B": 2.16}, "neighbours": {"Li": "4 B at 2.16 Å and 6 Si at 2.50 Å [LiB₄ tetrahedron]", "Si": "4 B at 2.16 Å and 6 Li at 2.50 Å [SiB₄ tetrahedron]", "B": "4 Li at 2.16 Å and 4 Si at 2.16 Å [BLi₄Si₄ cube]"}, "shortest_distances_of_other_pairs_Å": {"Li–Li": 3.53, "Si–Si": 3.53}, "lowest_mixture_of_other_formulas": [{"formula": "LiSi", "space_group": "I4_1/a", "share_of_atoms": 0.556, "formation_energy_eV_per_atom": -0.207, "structure_is_from": "the Materials Project"}, {"formula": "LiSiB6", "space_group": "Cmce", "share_of_atoms": 0.444, "formation_energy_eV_per_atom": -0.225, "structure_is_from": "the Materials Project"}], "energy_above_that_mixture_meV_per_atom": 38}, "notes_on_the_results": {"notes": ["With a gap as narrow as this crystal's, r²SCAN can put the wrong valley lowest, as it does in Ge.", "No moments survive from a start with parallel spins.", "The band gap is indirect, from Γ to X. The least direct gap lies at Γ.", "In r²SCAN, a gap as narrow as this crystal's is often half the real one, or less."]}, "run_times": {"relaxation_and_ground_state": ["r²SCAN single point, 4 runs (3 atoms): from 3 s (7×7×7 k-mesh, spin-polarised) to 3 s (7×7×7 k-mesh, light settings) on 4 vCPUs, summing to 12 s.", "r²SCAN relaxation (3 atoms, 8×8×8 k-mesh, 5 steps): 5 s on 4 vCPUs (AMD EPYC).", "r²SCAN single point with band energies, 4 runs (3 atoms, 9×9×9 k-mesh): from 3 s (bands at 133 k-points) to 4 s (bands at 18 k-points) on 4 vCPUs, summing to 13 s.", "Together these used 2.0 vCPU-minutes."]}}